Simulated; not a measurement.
{"formula": "SrCaLa14", "space_group": "P4/mmm", "property": "orbital make-up of the electronic states", "method": {"name": "r²SCAN, with Löwdin's projections of the states", "program": "our DFT code", "known_error": "In our tests on 61 crystals, our DFT code and VASP agreed within 0.05 eV on a centre and 1 point on a share nine times in ten, but another choice of orbitals often changes a share by 10 to 60% of itself, and typically moves a centre by 0.1 eV, or by 0.3 for an early metal's d and 0.7 for a metal's p."}, "notes": ["Our DFT code projects the states on free atoms' orbitals, made orthogonal by Löwdin's method, and our own script averages over energy, so counts and shares are approximate.", "A shell's centre is the mean energy of the middle 80% of its filled states, over all its element's atoms, and its marks are the means around their 10% and 90% points. Its count includes its share of the bonds, so a formally empty shell has one too.", "Energies are from the Fermi level, and states are counted down to −12 eV, or −17 for La 5d. A shell may have gaps between its marks, so its centre is a mean and needn't be a level. Weight in a distant band can pull a mark far out, and the centre too.", "Densities of states are of both spins, and are converged to about 5%, except beside narrow peaks and in dips. Those at the Fermi level are averaged over about 0.1 eV, so beside a steep edge they take in its tail.", "The rest of the states lies in shells that aren't named, such as most elements' outer s, or in no orbital, as between the atoms. Most metals' empty p shells aren't projected on, so their neighbours' counts and shares take in part of that weight.", "The empty d shells of Sr and Ca are projected on for the shares, and not for the counts.", "The d shells of Sr, Ca and La are wide enough to take in part of the neighbours' states, so their weight in the filled states and at the Fermi level can be too high.", "The f shell of La is empty in the free atom, so its count is mixed in from other states, and its weight in the filled states and at the Fermi level depends much on the projection.", "The remaining notes are on the crystal's structure and ground state.", "r²SCAN can give a metal moments that are too large, or that the real one lacks, and can choose the wrong order."], "structure": {"cell": {"a": 7.629, "c": 10.99}, "sites": [["Sr", "1a", 0, 0, 0], ["Ca", "1c", 0.5, 0.5, 0], ["La", "1b", 0, 0, 0.5], ["La", "1d", 0.5, 0.5, 0.5], ["La", "2e", 0, 0.5, 0.5], ["La", "2f", 0, 0.5, 0], ["La", "8r", 0.2519, 0.2519, 0.2616]], "relaxed_in": "r²SCAN", "starting_structure": "a calculated one from the Alexandria database"}, "values": {"filled_shells": {"La 5d": {"electrons_per_atom": 2.3, "centre_eV": -0.85, "lower_mark_eV": -1.5, "upper_mark_eV": -0.2}, "La 4f": {"electrons_per_atom": 0.1, "centre_eV": -0.59, "lower_mark_eV": -1.3, "upper_mark_eV": -0.1}}, "states_at_the_fermi_level_per_eV_per_atom": 0.88, "mean_states_per_eV_per_atom_in_ranges_from_the_fermi_level": {"−1.5 to 0 eV": 1.55, "−0.3 to 0 eV": 1.23, "0 to 0.3 eV": 1.01, "0 to 1.5 eV": 1.72}, "shares_at_the_fermi_level_percent": {"La 5d": 75, "La 4f": 8, "Sr 4d": 3, "Ca 3d": 3, "the rest": 11}, "states_at_the_fermi_level_per_eV_per_atom_of_its_element": {"Sr 4d": 0.45, "Ca 3d": 0.38, "La 5d": 0.76, "La 4f": 0.082}}, "ground_state": {"method": "r²SCAN", "program": "our DFT code", "energy_above_hull_meV_per_atom": 22, "magnetic_order": "antiferromagnetic"}, "notes_on_the_results": {"notes": ["Within 1.5 eV of the Fermi level the density of states, per eV and atom and averaged over about 0.1 eV, is highest (2.76) at the upper end of that range. Within 1.5 eV of the Fermi level it is lowest (0.88) at the Fermi level."]}, "run_times": {"this_property": ["Our DFT code, r²SCAN single point with density of states, 2 runs (32 atoms, 75 k-points, 243-point k-mesh for the density of states, spin-polarised): 3.6 to 10 min each on 16 vCPUs.", "Of these, the runs added for the analysis of the shells (methods run: r²SCAN) used 2.7 vCPU-hours.", "Of these, the runs added for the analysis of the Fermi level (methods run: r²SCAN) used 58 vCPU-minutes.", "A calculation may also rest on runs that weren't added for it."]}}